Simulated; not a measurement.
{"formula": "Ag2Au3Zn2", "space_group": "C2/m", "property": "Bader charges", "method": {"name": "r²SCAN, with Bader's analysis of the density", "program": "our DFT code", "known_error": "In our tests on over 100 crystals, our DFT code's and VASP's mean charges of an element differed by 0.01 e in the median, and by about 0.3 e at most, in perchlorates, where our DFT code's match a calculation with all the electrons."}, "notes": ["Sites are numbered by element in the order of the structure's list, and are given only where an element's atoms differ by 0.05 e or more.", "A Bader charge is not an oxidation state: in a salt it's usually smaller, and in an alloy it also counts how the atoms share the space.", "Our own script averages the atoms' charges, and gives any maximum of the density on a bond between two like atoms of a non-metal or metalloid to those atoms.", "Electrons between the atoms, as in an electride, count as an atom's unless the density has a maximum there.", "The values leave out spin–orbit coupling."], "values": {"mean_charges_e": {"Ag": 0.07, "Au": -0.4, "Zn": 0.53}, "charges_of_unlike_sites_e": {"Au1": -0.51, "Au2": -0.34}, "mean_basin_volumes_Å3": {"Ag": 16.2, "Au": 19.3, "Zn": 12.5}}, "structure": {"cell": {"a": 8.929, "b": 4.052, "c": 6.482, "beta": 100.13}, "sites": [["Ag", "4i", 0.4189, 0, 0.2669], ["Au", "2a", 0, 0, 0], ["Au", "4i", 0.1415, 0, 0.4307], ["Zn", "4i", 0.2905, 0, 0.8411]], "relaxed_in": "r²SCAN", "starting_structure": "a calculated one from the Alexandria database"}, "ground_state": {"method": "r²SCAN", "program": "our DFT code", "energy_above_hull_meV_per_atom": 43, "magnetic_order": "none"}, "run_times": {"this_property": ["Our DFT code, r²SCAN single point with Bader charges (7 atoms, 784 k-points): 15 s on 16 vCPUs (AMD EPYC)."]}}